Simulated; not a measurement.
{"formula": "SrPd3P2", "space_group": "C2/m", "property": "relaxed structure and formation energy", "method": {"name": "r²SCAN", "program": "dft", "known_error": "On compounds other than oxides and halides in our tests, it missed measured formation enthalpies by 0.06 eV per atom and volumes by 1.6% on average. Its competing phases and elements may have used any of our builds. Put on one zero, their energies agreed within 0.13 meV per atom in nine of ten, but about one magnetic run in fifty ended in another state."}, "notes": ["A learned potential took the relaxation's first steps, and DFT finished it. No distortion of lower symmetry was looked for, except any that an order of spins or orbitals brings, so the crystal may be unstable against one.", "The hull is built from a list of measured and predicted phases of these elements, in the same method. Most of those were relaxed by a learned potential and then loosely by DFT, which in a few left the potential's cell as it was.", "In our tests the cohesive energies of 22 transition metals missed by 0.4 eV per atom on average, and a compound carries its elements' errors in proportion.", "The states at the Fermi level are averaged over about 0.1 eV.", "A label such as Pd1 counts that element's sites, in the structure's order.", "The formation energy is relative to fcc Sr (ferromagnetic in r²SCAN, unlike the real metal; the moments lower that metal by about 8 meV per Sr atom), fcc Pd (ferromagnetic in r²SCAN, unlike the real metal; the moments lower that metal by about 10 meV per Pd atom) and black P (measured enthalpies usually start from red P or else from white P, which lies higher).", "Our list of phases has no other structure of this formula, so none was compared."], "values": {"formation_energy_eV_per_atom": -0.821, "energy_above_hull_meV_per_atom": 32, "cohesive_energy_eV_per_atom": 4.3, "band_gap_eV": 0.0, "states_at_fermi_level_per_eV_per_atom": 0.43, "unenhanced_sommerfeld_coefficient_mJ_per_K2_per_mol_of_atoms": 1.02, "density_g_per_cm3": 7.44, "volume_Å3_per_atom": 17.43, "magnetic_order": "none", "dimensions_of_bonding": 3, "is_polar": false, "nearest_neighbours_Å": {"P–P": 2.2, "Pd–P": 2.4, "Sr–P": 3.14}, "neighbours": {"Sr": "7 P (1 at 3.14, 2 at 3.16 and 4 at 3.22 Å) and 6 Pd at 3.20 to 3.38 Å", "Pd1": "3 P (1 at 2.41 and 2 at 2.42 Å) and 7 Pd at 2.81 to 3.05 Å", "Pd2": "4 P (1 at 2.40, 1 at 2.49 and 2 at 2.73 Å) and 5 Pd (2 at 2.76, 1 at 2.79 and 2 at 2.81 Å) [PdP₄ tetrahedron, uneven bonds, angles 96 to 119°]", "Pd3": "3 P (1 at 2.41 and 2 at 2.46 Å) and 6 Pd at 2.79 to 3.07 Å", "P1": "6 Pd at 2.40 to 2.73 Å and 3 Sr (1 at 3.14 and 2 at 3.16 Å)", "P2": "1 P at 2.20 Å, 4 Pd (1 at 2.41, 2 at 2.42 and 1 at 2.49 Å) and 4 Sr at 3.22 Å"}, "shortest_distances_of_other_pairs_Å": {"Sr–Sr": 3.92}, "lowest_mixture_of_other_formulas": [{"formula": "SrPd4P2", "space_group": "Pnma", "share_of_atoms": 0.5, "formation_energy_eV_per_atom": -0.808, "structure_is_by_analogy": true}, {"formula": "Sr2Pd4P3", "space_group": "I-4m2", "share_of_atoms": 0.429, "formation_energy_eV_per_atom": -0.967, "structure_is_by_analogy": true}, {"formula": "PdP2", "space_group": "C2/c", "share_of_atoms": 0.071, "formation_energy_eV_per_atom": -0.497, "structure_is_from": "the Materials Project"}], "energy_above_that_mixture_meV_per_atom": 32}, "structure": {"cell": {"a": 15.225, "b": 4.061, "c": 7.418, "beta": 114.21}, "sites": [["Sr", "4i", 0.1578, 0, 0.069], ["Pd", "4i", 0.0454, 0, 0.3517], ["Pd", "4i", 0.3163, 0, 0.5772], ["Pd", "4i", 0.405, 0, 0.3143], ["P", "4i", 0.182, 0, 0.6679], ["P", "4i", 0.4831, 0, 0.8407]], "relaxed_in": "r²SCAN", "before_relaxation": {"source": "a calculated one from the Alexandria database", "space_group": "C2/m", "cell": {"a": 15.339, "b": 4.088, "c": 7.453, "beta": 114.43}, "sites": [["Sr", "4i", 0.1578, 0, 0.0688], ["Pd", "4i", 0.0453, 0, 0.3525], ["Pd", "4i", 0.3161, 0, 0.5781], ["Pd", "4i", 0.4046, 0, 0.3139], ["P", "4i", 0.1823, 0, 0.6694], ["P", "4i", 0.4829, 0, 0.8404]]}}, "notes_on_the_results": {"notes": ["Through its 7 P, Sr shares faces with 3 Sr, edges with 4 Sr and 8 Pd, and corners with 18 Pd. Through its 3 P, Pd1 shares edges with 2 Sr and 2 Pd, and corners with 7 Sr and 7 Pd (Pd–P–Pd 73 to 114°). Through its 4 P, Pd2 shares edges with 3 Sr and 5 Pd, and corners with 7 Sr and 8 Pd (Pd–P–Pd 96 to 143°). Through its 3 P, Pd3 shares edges with 3 Sr and 1 Pd, and corners with 4 Sr and 11 Pd (Pd–P–Pd 73 to 143°).", "The relaxed crystal is itself among the listed phases, one from Alexandria.", "No lower state came from starting with parallel spins."]}, "run_times": {"relaxation_and_ground_state": ["The learned potential PET-MAD, first guess at the structure, which DFT may not use (12 atoms): 11 s on 4 vCPUs (AMD EPYC).", "r²SCAN single point, 2 runs (12 atoms): 16 s (160 k-points, light settings) and 18 s (48 k-points, spin-polarised) on 4 vCPUs.", "r²SCAN single point, 3 runs (12 atoms): from 6 s (160 k-points, spin-polarised, light settings) to 14 s (432 k-points) on 16 vCPUs (AMD EPYC), summing to 29 s.", "r²SCAN relaxation (12 atoms, 200 k-points, 6 steps): 10 s on 16 vCPUs (AMD EPYC).", "r²SCAN single point with band energies (12 atoms, 240 k-points, bands at 282 k-points): 15 s on 16 vCPUs (AMD EPYC).", "Together these used 17 vCPU-minutes."]}}